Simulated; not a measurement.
{"material": "amorphous Ge₁₉Sn₅Se₇₆", "family": "selector and phase-change alloys", "design": {"base": "Se", "second": "Sn", "second_percent": 5, "third": "Ge", "third_percent": 19, "fourth": null, "fourth_percent": 0}, "nominal_atomic_percent": {"Ge": 19.0, "Se": 76.0, "Sn": 5.0}, "method": "A learned potential (a NEP) cooled 6 melts of about 100 atoms (starting temperature 1200 K) at 0.7 K/ps, under 0.3 GPa, and another, PET-MAD, annealed them. r²SCAN+rVV10 then relaxed each glass's atoms and volume at 0 K. The melts were cooled under a load, which was chosen to bring six trial glasses near their measured densities. So fast a quench leaves more disorder than a real glass has, and the composition may really crystallise or unmix. VASP then calculated the cells in r²SCAN+rVV10 at one k-point, without spin. A learned potential proposes how the ions follow a strain or a field, and directions in which it slides are pinned. That can leave one cell's modulus a fifth too high. The moduli are Voigt's averages, an upper bound. Neighbours are counted within 0.4 Å of the sum of their covalent radii but not across four-membered rings, and their means are over the atoms. The mean bond length averages each kind of bond's median. The formation energy is from the elements' crystals and molecules, with no correction. The electrons' responses are plain r²SCAN's. The spectrum is of independent electrons on a finer mesh, with the empty bands raised by HSE06's shift. Tauc's line is fitted where α is 100,000 to 400,000 per cm. The index is at 1550 nm, from that spectrum alone. The index leaves out the defects' absorption, below the Tauc gap or under 0.25 eV in r²SCAN. A nearly gapless cell's index can be a fifth from the others'.", "check_against_measurements": {"summary": "Against measurements on chalcogenide films and glasses, this method's mean error, and its root-mean-square error in a change, were: density 3% low and 4% (32 cases, and 1 with no value); Young's modulus 14% low and 20% (32 cases); index 7% high and 11% (18 cases); dielectric constant κ 4% high and 24% (8 cases, and 2 with no value); Tauc gap 22% low and 29% (27 cases). Over amorphous materials of all sorts, they were 1% high and 2% for 50 bond lengths, and 1% high and 13% for 53 coordination numbers. Between like materials the Tauc gap did no better than predicting no change. There were too few cases to judge dielectric constant κ. No formation energy or thermal conductivity was compared.", "properties": {"density": {"bar": "met", "least_change_taken_as_resolved": "10%"}, "Young's modulus": {"bar": "missed, with an error in a change of 20%, against a bar of 13% and 44% for predicting no change", "least_change_taken_as_resolved": "22%"}, "refractive index": {"bar": "missed, with an error in a change of 11%, against a bar of 3.5% and 22% for predicting no change", "least_change_taken_as_resolved": "13%"}, "mean bond length": {"bar": "missed, with an error in a change of 2.7% among films, against a bar of 2% and 22% for predicting no change", "least_change_taken_as_resolved": "4%"}, "mean coordination number": {"bar": "missed, with an error in a change of 13% (15% among films), against a bar of 10% and 69% for predicting no change", "least_change_taken_as_resolved": "17%"}}, "failed": {"Tauc gap, between like materials": "an error in a change of 29%, against a bar of 9% and 24% for predicting no change"}}, "remarks": ["Tauc's line is fitted to the cells' mean r²SCAN spectrum of independent electrons, raised by that much, where α is 100,000 to 400,000 cm⁻¹."], "density_g_per_cm3": {"mean": 4.269, "standard_error": 0.045, "cells": 6}, "youngs_modulus_gpa": {"mean": 13.47, "standard_error": 0.91, "cells": 6}, "refractive_index": {"mean": 2.528, "standard_error": 0.044, "cells": 4}, "static_dielectric_constant": {"mean": 8.622, "standard_error": 0.457, "cells": 4}, "tauc_gap_ev": {"mean": 1.663, "standard_error": 0.041, "cells": 4}, "mean_coordination": {"mean": 2.493, "standard_error": 0.004, "cells": 6}, "mean_bond_length_angstrom": {"mean": 2.406, "standard_error": 0.003, "cells": 6}, "formation_energy_ev_per_atom": {"mean": -0.143, "standard_error": 0.002, "cells": 6}, "neighbours": {"Ge": {"Se": {"number": 4.0, "median_distance_angstrom": 2.38}}, "Se": {"Ge": {"number": 1.0, "median_distance_angstrom": 2.38}, "Se": {"number": 0.741, "median_distance_angstrom": 2.351}, "Sn": {"number": 0.27, "median_distance_angstrom": 2.578}}, "Sn": {"Se": {"number": 4.1, "median_distance_angstrom": 2.578}}}, "spectrum": {"note": "Near and below the gap it includes the defect states that so fast a quench leaves.", "photon_energy_ev": [0.7, 1.2, 1.7, 2.2, 2.7, 3.2, 3.7, 4.2, 4.7], "epsilon_2": [0.001, 0.117, 0.246, 1.311, 3.896, 5.879, 6.323, 5.815, 5.827]}, "notes_on_the_results": {"remarks": ["HSE06's highest filled and lowest empty levels at Γ, which may be a defect's, lie 1.80, 2.08, 0.88, 1.67 eV apart in the cells. It puts the six levels on each side of the gap 0.59 eV further apart, on average, than r²SCAN does.", "The cells' own indices are 2.451, 2.450, 2.594, 2.610, and those cells' mean density is 4.288 g/cm³."]}, "run_times": ["melt and quench on a learned NEP in LAMMPS, and an anneal on PET-MAD-S 1.6, 6 runs (100 atoms): 682 to 1,176 s each on 4 vCPUs (AMD EPYC, Intel Xeon).", "r²SCAN+rVV10 relaxation in VASP, 6 runs (100 atoms): 448 to 1,240 s each on 16 vCPUs (AMD EPYC, Intel Xeon).", "r²SCAN response to a field in VASP, 4 runs (100 atoms): 1,465 to 3,183 s each on 16 vCPUs (AMD EPYC, Intel Xeon).", "r²SCAN+rVV10 force constants in VASP, 4 runs (100 atoms): 449 to 783 s each on 16 vCPUs (AMD EPYC, Intel Xeon).", "r²SCAN+rVV10 elastic constants in VASP, 6 runs (100 atoms): 607 to 1,393 s each on 16 vCPUs (AMD EPYC, Intel Xeon).", "HSE06 levels in VASP, 4 runs (100 atoms): 159 to 541 s each on 16 vCPUs (AMD EPYC).", "r²SCAN optical spectrum in VASP, 4 runs (100 atoms): 421 to 1,319 s each on 16 vCPUs (AMD EPYC)."]}